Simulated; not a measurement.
{"formula": "NaLiB2N2H10", "space_group": "P-1", "property": "point defect", "of": {"defect": "N vacancy", "site": ["N", "2i", 0.1078, 0.7573, 0.1429]}, "method": {"name": "HSE06 supercell at one k-point, with the atoms held where r²SCAN left them after a search in PBEsol, and corrected for its size", "program": "VASP 6.6.1, with our DFT code for the band gap and the permittivities, and pydefect 0.10.1 for the correction", "known_error": "Seven anion vacancies' levels were 0.5 eV from measured ones on average."}, "notes": ["Only the nearest neighbours are listed, so longer bonds may be left out.", "The remaining notes are on the crystal's structure and ground state.", "The gap in r²SCAN is typically 20 to 30% too narrow, by our tests."], "caution": "Some of these results are doubtful; see the notes after them.", "structure": {"cell": {"a": 5.056, "b": 7.147, "c": 8.777, "alpha": 102.55, "beta": 101.36, "gamma": 109.6}, "sites": [["Na", "2i", 0.1476, 0.268, 0.4813], ["Li", "2i", 0.4907, 0.061, 0.8697], ["B", "2i", -0.0366, 0.8717, 0.2478], ["B", "2i", 0.3551, 0.6894, 0.6967], ["N", "2i", 0.1078, 0.7573, 0.1429], ["N", "2i", 0.4883, 0.2214, 0.1163], ["H", "2i", 0.0452, 0.9756, 0.7941], ["H", "2i", -0.0232, 0.6825, 0.0262], ["H", "2i", 0.0974, 0.5725, 0.6704], ["H", "2i", 0.1159, 0.9365, 0.3904], ["H", "2i", 0.1325, 0.6419, 0.1868], ["H", "2i", 0.2677, 0.1704, 0.0979], ["H", "2i", 0.2911, 0.2366, 0.7577], ["H", "2i", 0.3625, 0.8316, 0.6373], ["H", "2i", 0.4738, 0.5898, 0.6231], ["H", "2i", 0.5394, 0.341, 0.0678]], "relaxed_in": "r²SCAN", "starting_structure": "a calculated one from the Open Quantum Materials Database"}, "values": {"host_band_gap_eV": 5.56, "stable_charges": [1, -1], "transition_levels": [{"charges": "+1/-1", "above_valence_band_eV": 3.55, "below_conduction_band_eV": 2.02}]}, "ground_state": {"method": "r²SCAN", "program": "our DFT code", "energy_above_hull_meV_per_atom": 34, "magnetic_order": "none"}, "notes_on_the_results": {"notes": ["Charges from +3 to −1 were calculated, in a supercell of 128 atoms whose images lie 10.0 Å apart. There, at one mean-value k-point, away from Γ, VASP relaxed 16 defect structures with PBEsol, and then, with r²SCAN, the best at each charge that the defect held. A relaxation stops, often at its first step in the second functional, once it is predicted to gain under 4 meV more in the first or 8 meV in the second, and that gain is counted. One that runs out of steps may have up to 50 meV left. The size correction (after Kumagai and Oba) uses a static permittivity of 3.9 to 5.5 by axis. Of two sites it is on the one that is lowest at a charge of +1, by 0.06 eV in PBEsol. Its other charges were started only there, and on another site its levels may differ.", "VASP then ran HSE06 on three of the defect's structures and on the perfect cell, with the atoms held. Those are the states that were stable in r²SCAN or might become so, and the hybrid hasn't tested any other charge. The valence-band top is the perfect cell's highest level, moved by r²SCAN's step from its k-point to the true top, and the gap of 5.6 eV is HSE06's by our DFT code.", "As the Fermi level rises through the gap, the defect's charge goes from +1 to −1. (+1/−1) lies 3.55 eV above the valence-band top and 2.02 eV below the conduction-band bottom. It takes more than one electron at once (negative U), and there the charge 0 lies 0.50 eV higher.", "Counting from the valence-band top, the study from r²SCAN's energies, in the same gap, has (+1/−1) at 3.49 eV.", "At a charge of +1, one H atom nearby moves 1.4 Å away from the site, and then has 1 H at 0.77 Å, while one other H atom moves 0.9 Å towards the site. At a charge of −1, one H atom nearby moves 1.9 Å away from the site, and then has 3 H at 1.59 to 1.73 Å and 1 Li at 1.92 Å, while one other H atom moves 1.0 Å.", "HSE06 often makes so wide a gap too narrow, by a few tenths of an eV or, in the widest, by over 2 eV, so levels may lie further from one edge or both than is given, and one just inside the true gap may be missed.", "The remaining notes are on the crystal's structure and ground state.", "Learned potentials relaxed some other structures of this formula and put them higher, and DFT didn't calculate them, so one may still be lower."]}, "run_times": {"this_property": ["Our DFT code, r²SCAN single point (32 atoms, 48 k-points): 3 s on 16 vCPUs (AMD EPYC).", "Our DFT code, HSE06 single point with band energies (32 atoms, 24 k-points, bands at 1 k-point): 50 s on 16 vCPUs (Intel Xeon).", "Our DFT code, r²SCAN single point with band energies (32 atoms, 72 k-points, bands at 4 k-points): 7 s on 16 vCPUs (Intel Xeon).", "Our DFT code, r²SCAN DFPT Γ-point phonons, permittivity and Born charges with their ground state (32 atoms, 48 k-points, further k-points of its own for the field's response): 49 s on 16 vCPUs (AMD EPYC).", "pydefect, finite-size charge corrections, 17 runs: 2 to 5 s each on 4 vCPUs, summing to 44 s.", "Its runs, timed or not, include those on the perfect crystal, and the semilocal search for the defect's structures."]}}